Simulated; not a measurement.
{"material": "amorphous Ge₃₃Ti₂₇Si₂₄Ta₁₆ oxide", "family": "optical oxide films and glasses", "design": {"base": "Ge", "second": "Ti", "second_percent": 27, "third": "Si", "third_percent": 24, "fourth": "Ta", "fourth_percent": 16}, "nominal_atomic_percent": {"Ge": 10.71, "O": 67.53, "Si": 7.79, "Ta": 5.19, "Ti": 8.77}, "method": "The learned potential PET-MAD-S 1.6 cooled 6 melts of about 100 atoms (starting temperature 3200 to 4400 K) at 71 to 96 K/ps, with its pressure corrected to DFT's, to 45% of their starting temperature, and then to 300 K in a few ps. r²SCAN+rVV10 then relaxed each glass's atoms and volume at 0 K. Springs kept the hot anions from pairing. So fast a quench leaves more disorder than a real glass has, and the composition may really crystallise or unmix. VASP then calculated the cells in r²SCAN+rVV10 at one k-point, without spin. A cell counts as relaxed if no force is over 0.15 eV/Å. A learned potential proposes how the ions follow a strain or a field, and directions in which it slides are pinned. That can leave one cell's modulus a fifth too high. The moduli are Voigt's averages, an upper bound. Neighbours are counted within 1.32 times the cation's usual distance to its three nearest anions, and their means are over the cations. The mean bond length averages each kind of bond's median. The formation energy is from the elements' crystals and molecules, whose runs had their own cutoff and k-meshes, with no correction. The electrons' responses are plain r²SCAN's. The spectrum is of independent electrons on a finer mesh, with the empty bands raised by HSE06's shift. Tauc's line is fitted where α is 30,000 to 200,000 per cm, and no gap is given where it ends well below the cells' lowest transitions. The index is at 633 nm, from ε∞ in a finite field, with that spectrum's dispersion.", "check_against_measurements": {"summary": "Against measurements on dense films and bulk glasses of oxides and oxynitrides, this method's mean error, and its root-mean-square error in a change, were: density 1% low and 5% (45 cases); Young's modulus 18% low and 21% (29 cases); index 1% high and 3% (34 cases); dielectric constant κ 3% low and 37% (76 cases); Tauc gap 13% low and 23% (31 cases, and 1 with no value). Over amorphous materials of all sorts, they were 1% high and 2% for 50 bond lengths, and 1% high and 13% for 53 coordination numbers. No formation energy or thermal conductivity was compared.", "properties": {"density": {"bar": "met", "least_change_taken_as_resolved": "12%"}, "Young's modulus": {"bar": "missed, with an error in a change of 21% (23% among films), against a bar of 11% and 64% for predicting no change", "least_change_taken_as_resolved": "26%"}, "refractive index": {"bar": "missed, with an error in a change of 4.1% among films, against a bar of 3.5% and 19% for predicting no change", "least_change_taken_as_resolved": "7%"}, "dielectric constant κ": {"bar": "missed, with an error in a change of 37% (45% among films), against a bar of 15% and 90% for predicting no change", "least_change_taken_as_resolved": "57%"}, "Tauc gap": {"bar": "missed, with an error in a change of 23%, against a bar of 9% and 39% for predicting no change", "least_change_taken_as_resolved": "26%"}, "mean bond length": {"bar": "missed, with an error in a change of 2.7% among films, against a bar of 2% and 22% for predicting no change", "least_change_taken_as_resolved": "4%"}, "mean coordination number": {"bar": "missed, with an error in a change of 13% (15% among films), against a bar of 10% and 69% for predicting no change", "least_change_taken_as_resolved": "17%"}}}, "density_g_per_cm3": {"mean": 3.894, "standard_error": 0.117, "cells": 6}, "youngs_modulus_gpa": {"mean": 54.284, "standard_error": 2.241, "cells": 6}, "refractive_index": {"mean": 1.784, "standard_error": 0.029, "cells": 4}, "static_dielectric_constant": {"mean": 8.083, "standard_error": 0.673, "cells": 4}, "tauc_gap_ev": {"mean": 4.775, "standard_error": 0.119, "cells": 4}, "mean_coordination": {"mean": 4.446, "standard_error": 0.036, "cells": 6}, "mean_bond_length_angstrom": {"mean": 1.786, "standard_error": 0.003, "cells": 6}, "formation_energy_ev_per_atom": {"mean": -2.632, "standard_error": 0.015, "cells": 6}, "reuss_lower_bound_on_youngs_modulus_gpa": 45.071, "neighbours": {"Ge": {"O": {"number": 4.078, "median_distance_angstrom": 1.753}}, "O": {"Ge": {"number": 0.643, "median_distance_angstrom": 1.753}, "Si": {"number": 0.463, "median_distance_angstrom": 1.624}, "Ta": {"number": 0.424, "median_distance_angstrom": 1.924}, "Ti": {"number": 0.606, "median_distance_angstrom": 1.847}}, "Si": {"O": {"number": 4.0, "median_distance_angstrom": 1.624}}, "Ta": {"O": {"number": 5.375, "median_distance_angstrom": 1.924}}, "Ti": {"O": {"number": 4.731, "median_distance_angstrom": 1.847}}}, "spectrum": {"note": "Near and below the gap it includes the defect states that so fast a quench leaves.", "photon_energy_ev": [3.8, 4.3, 4.8, 5.3, 5.8, 6.3, 6.8, 7.3, 7.8], "epsilon_2": [0.0, 0.0, 0.013, 0.458, 1.46, 2.344, 2.612, 2.951, 3.052]}, "notes_on_the_results": {"remarks": ["HSE06's highest filled and lowest empty levels at Γ, which may be a defect's, lie 4.85, 4.88, 4.65, 4.83 eV apart in the cells. It puts the six levels on each side of the gap 1.26 eV further apart, on average, than r²SCAN does.", "Tauc's line is fitted to the cells' mean r²SCAN spectrum of independent electrons, raised by that much, where α is 30,000 to 200,000 cm⁻¹. α first reaches 10,000 cm⁻¹ at 5.00 eV and 100,000 cm⁻¹ at 5.50 eV.", "The cells' own indices are 1.868, 1.746, 1.771, 1.749, and those cells' mean density is 3.804 g/cm³."]}, "run_times": ["melt and quench on the learned potential PET-MAD-S 1.6 (with VASP's single points, to correct its pressure), 6 runs (98 to 102 atoms): 4,420 to 6,278 s each on 4 vCPUs (Intel Xeon).", "r²SCAN+rVV10 relaxation in VASP, 6 runs (98 to 102 atoms): 1,030 to 11,069 s each on 16 vCPUs (AMD EPYC, Intel Xeon).", "r²SCAN response to a field in VASP, 4 runs (98 to 102 atoms): 1,526 to 3,514 s each on 16 vCPUs (AMD EPYC, Intel Xeon).", "r²SCAN+rVV10 force constants in VASP, 4 runs (98 to 102 atoms): 1,141 to 1,921 s each on 16 vCPUs (AMD EPYC, Intel Xeon).", "r²SCAN+rVV10 elastic constants in VASP, 6 runs (98 to 102 atoms): 1,865 to 3,988 s each on 16 vCPUs (AMD EPYC, Intel Xeon).", "HSE06 levels in VASP, 4 runs (98 to 102 atoms): 256 to 348 s each on 16 vCPUs (AMD EPYC, Intel Xeon).", "r²SCAN optical spectrum in VASP, 4 runs (98 to 102 atoms): 557 to 1,030 s each on 16 vCPUs (AMD EPYC, Intel Xeon).", "r²SCAN response to a field in VASP (again, by damped steps, as the Born charges had missed their sum rule), 2 runs (98 atoms): 2,038 to 3,858 s each on 16 vCPUs (Intel Xeon)."]}